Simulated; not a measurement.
{"formula": "BaPaS3", "space_group": "Pnma", "property": "magnetic ground state among collinear orders", "method": {"name": "r²SCAN+rVV10", "program": "dft", "known_error": "On compounds of Ce, Yb and the actinides in our tests, it told rightly whether a magnet has a net moment or is an antiferromagnet in 29 of 41, and gave moments to 30 of 43 that have no magnetic order. Its competing phases and elements may have used any of our builds. Put on one zero, their energies agreed within 0.13 meV per atom in nine of ten, but about one magnetic run in fifty ended in another state."}, "notes": ["The moments are spins alone, and a site's is that within a sphere whose radius is about 0.4 of its atom's shortest bond.", "The values with spin–orbit coupling rest on a further run, with no atom moved and the spins started along c. All the others leave it out.", "Few compounds of Pa have been made, so a missing competing phase is likelier than usual.", "A partly filled 5f shell has several states in r²SCAN, and a calculation can end in one that is up to 0.1 eV per atom above the lowest, with another gap and another ranking of the magnetic orders.", "The moments on protactinium are the spins alone, without the orbital moment, which opposes the spin and is usually as large or larger. The real moments on protactinium, and their order, may be quite different, or they may vanish.", "r²SCAN puts the filled 5f levels of protactinium too high and the empty ones too low, so the real gap may be much wider than r²SCAN's.", "With spin–orbit coupling a gap in r²SCAN+rVV10 is usually too narrow, so it needn't be nearer the real one than the gap without."], "caution": "Some of these results are doubtful; see the notes after them.", "structure": {"cell": {"a": 7.569, "b": 10.437, "c": 7.254}, "sites": [["Ba", "4c", 0.0647, 0.25, 0.4816], ["Pa", "4a", 0, 0, 0], ["S", "4c", 0.4736, 0.25, 0.5957], ["S", "8d", 0.2008, 0.55, 0.698]], "relaxed_in": "r²SCAN+rVV10", "starting_structure": "a guess, made by putting other elements into another crystal's structure, and relaxing or resizing it with learned potentials"}, "values": {"magnetic_order": "antiferromagnetic", "kind_of_order_is_decided_in_this_method": true, "net_moment_μB_per_formula_unit": 0.0, "site_moments_μB": {"Pa": [0.93, -0.93]}, "with_spin_orbit": {"sizes_of_spin_moments_μB": {"Pa": 0.85}}, "without_it_on_the_same_k_points": {"sizes_of_spin_moments_μB": {"Pa": 0.93}}, "list_of_orders": [{"order": "the ground state's order (spins opposed in all of the Pa–Pa pairs at 5.22 Å, all at 5.24 Å and none at 7.25 Å)", "energy_meV_per_magnetic_atom": -2.5}, {"order": "spins opposed in half of the Pa–Pa pairs at 5.22 Å, all at 5.24 Å and none at 7.25 Å", "energy_meV_per_magnetic_atom": -2.1}, {"order": "spins opposed in all of the Pa–Pa pairs at 5.22 Å, half at 5.24 Å and none at 7.25 Å", "energy_meV_per_magnetic_atom": -1.6}, {"order": "spins opposed in all of the Pa–Pa pairs at 5.22 Å, half at 5.24 Å and all at 7.25 Å", "energy_meV_per_magnetic_atom": -1.5}, {"order": "parallel spins", "energy_meV_per_magnetic_atom": 0}]}, "ground_state": {"method": "r²SCAN+rVV10", "program": "dft", "energy_above_hull_meV_per_atom": 12}, "notes_on_the_results": {"notes": ["By their coarse meshes of k-points, the list's energies can be several meV off.", "Spins are opposed in all of the Pa–Pa pairs at 5.22 Å and in all at 5.24 Å. The spins form alternating (110) layers, 3.1 Å apart. The pairs that S bridges at over 140° are Pa–S–Pa at 5.22 Å (149°) and 5.24 Å (148°), all opposed.", "This is the lowest state found from 15 collinear starts. The list's distances and energies, per Pa, are from rougher runs with fewer k-points, on the structure relaxed from parallel spins. With the full k-points, and relaxed only where that promised a gain, this state lies 2.6 meV per Pa below parallel spins. Relaxing this order promised next to no gain, so its structure is the one to which the parallel start relaxed. The list leaves out further states, from −1.5 up."]}}